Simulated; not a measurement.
{"material": "Fm-3m ThSe(100) on P4/mmm TaRu(101)", "family": "joints between two conductors", "design": {"substrate": "TaRu", "film": "ThSe", "fit": 1}, "method": "One abrupt interface between two stoichiometric slabs in vacuum, at 0 K, with the film strained to the substrate. Indices are on the axes of each space group's standard setting. Each crystal was relaxed beforehand in r²SCAN+rVV10 in VASP. The learned potential PET-MAD ranked its faces and endings, and with D3 chose the arrangement, and but for magnetic metals and some other magnets set the film's thinning and inner displacements and each slab's far face, which DFT holds as they are. r²SCAN+rVV10 in our DFT code (PAW, 480 eV, dipole correction) relaxed up to 6 Å on each side of the interface, and the same atoms of each slab alone, for up to three pairs of endings. The values are those of the pair with the highest work of separation less the cost of its two cuts, which is the potential's less what the bare slabs gain in DFT.", "check_against_measurements": {"summary": "The works were compared with published values for 30 pairs. The 6 pairs of solid elements, whose values rest on estimated surface energies, were 0.27 J/m² off (root mean square), but the 24 of a metal on a carbide, nitride or boride, mostly measured as liquid drops and then raised by 28% (the median by which the solid metals' calculated surface energies exceed their liquids' measured surface tensions), were 1.3 J/m² too high on average, and their differences hardly beat predicting none (1.15 against 1.26 J/m²). The work functions of 41 faces, nearly all of elements, were 0.31 eV off, and 0.11 eV too low on average. Works between other compounds, and the distance, are unchecked. About a fifth of the library was added after this comparison: most of its magnets, ordered alloys and semimetals, every crystal of over 24 atoms, and those with Pr, Nd or a noble gas.", "properties": {"work of separation": {"bar": "missed, with an error in a change of 1.18 J/m², against a bar of 0.45 and 1.44 for predicting no change", "least_change_taken_as_resolved": "1.45 J/m²"}, "contact potential": {"bar": "missed, with an error in a change of 0.41 eV, against a bar of 0.30 and 0.82 for predicting no change", "least_change_taken_as_resolved": "0.45 eV"}}}, "warnings": ["Nothing tests how far the two crystals would react in time, or whether this interface could be grown. Other faces, endings or oxygen contents can give very different values."], "substrate": {"formula": "TaRu", "space_group": "P4/mmm", "lattice_lengths_A": [3.042, 3.042, 3.378], "face": "(101)", "cells_in_the_ending": 1, "outer_planes_before_relaxing": "TaRu, TaRu at 2.3 Å", "on_the_relaxed_bare_face": "each element's outermost atom lies at a depth of 0.0 Å for Ta and 0.2 Å for Ru", "bare_work_function_eV": 4.69}, "film": {"formula": "ThSe", "space_group": "Fm-3m", "lattice_lengths_A": [5.926, 5.926, 5.926], "face": "(100)", "cells_in_the_ending": 1, "outer_planes_before_relaxing": "ThSe, ThSe at 3.0 Å", "on_the_relaxed_bare_face": "each element's outermost atom lies at a depth of 0.0 Å for Se and 0.6 Å for Th", "note": "The lattice lengths are the unstrained crystal's, and the bare levels the strained film's.", "bare_work_function_eV": 2.64}, "fit": "3 cells of ThSe(100) on 4 of TaRu(101), with [001] along [010], in 55.3 Å² and 72 atoms; the film is strained by +2.6% and +2.3% in the plane and −0.7% along its normal", "values": {"work_of_separation_J_per_m2": 2.31, "shortest_distance_across_A": 2.67, "contact_potential_eV": -2.05}, "standard_errors": {}, "definitions": {"work_of_separation_J_per_m2": "The energy to part the interface into two relaxed slabs, with the film still strained.", "shortest_distance_across_A": "The shortest distance between an atom of the substrate and one of the film.", "contact_potential_eV": "The film's work function less the substrate's, on the bare faces that join."}, "search": ["the learned potential PET-MAD, with D3's dispersion, relaxed 32 placings, and has a work of separation of 2.49 J/m² for this one", "TaRu ends, before relaxing and in one cell of its face, in TaRu, TaRu at 2.3 Å", "ThSe ends, before relaxing and in one cell of its face, in ThSe, ThSe at 3.0 Å"], "other_endings": [], "bonding": "shortest distance across 2.67 Å (Se–Ta, the film's atom first); contacts within 1.17 times their covalent radii and 0.7 Å of both atoms' shortest: Se–Ta 5.4 per nm² at 2.67–2.93 Å, Th–Ta 5.4 per nm² at 2.94–3.17 Å, Th–Ru 7.2 per nm² at 3.09–3.22 Å", "structure": {"cell_A": [[-6.084, 0.0, 0.0], [-3.042, -9.092, 0.0], [0.0, 0.0, 38.4]], "symbols": "Ta Ru Ta Ru Ta Ru Ta Ru Ta Ru Ta Ru Ta Ru Ta Ru Ta Ru Ta Ru Ta Ru Ta Ru Ta Ru Ta Ru Ta Ru Ta Ru Ta Ru Ta Ru Ta Ru Ta Ru Ta Ru Ta Ru Ta Ru Ta Ru Th Se Th Se Th Se Th Se Th Se Th Se Th Se Th Se Th Se Th Se Th Se Th Se", "substrate_atoms": 48, "positions_from_the_learned_potential_A": [[-6.08, -1.51, 7.61], [-4.56, -3.78, 7.82], [-6.08, -3.78, 9.86], [-4.56, -1.5, 9.88], [-6.08, -1.56, 12.14], [-4.56, -3.83, 12.14], [-6.08, -3.93, 14.48], [-4.57, -1.62, 14.27], [-6.08, -2.14, 16.67], [-4.56, -4.45, 16.8], [-6.08, -4.62, 19.07], [-4.6, -2.16, 18.8], [-3.04, -1.51, 7.61], [-1.52, -3.78, 7.82], [-3.04, -3.78, 9.86], [-1.52, -1.5, 9.88], [-3.04, -1.56, 12.14], [-1.52, -3.83, 12.14], [-3.04, -3.94, 14.48], [-1.51, -1.62, 14.27], [-3.04, -2.14, 16.59], [-1.53, -4.47, 16.81], [-3.03, -4.26, 19.05], [-1.48, -2.17, 18.77], [-6.08, -6.05, 7.61], [-4.56, -8.32, 7.82], [-6.08, -8.33, 9.86], [-4.56, -6.05, 9.88], [-6.08, -6.11, 12.14], [-4.56, -8.38, 12.14], [-6.08, -8.48, 14.48], [-4.57, -6.16, 14.3], [-6.08, -6.63, 16.6], [-4.51, -9.01, 16.7], [-6.08, -8.98, 18.71], [-4.52, -6.74, 18.77], [-3.04, -6.05, 7.61], [-7.6, -8.32, 7.82], [-3.04, -8.33, 9.86], [-7.61, -6.05, 9.88], [-3.04, -6.11, 12.14], [-7.6, -8.38, 12.14], [-3.03, -8.47, 14.46], [-7.61, -6.16, 14.29], [-3.04, -6.66, 16.68], [-7.65, -9.01, 16.71], [-3.05, -8.99, 19.19], [-7.64, -6.75, 18.79], [-5.8, -6.18, 30.25], [-2.76, -6.18, 30.79], [-2.8, -5.93, 27.72], [-5.85, -5.92, 27.45], [-6.07, -6.0, 24.57], [-3.02, -5.88, 24.63], [-2.96, -6.1, 21.51], [-6.01, -5.79, 21.65], [-5.8, -0.12, 30.25], [-2.76, -0.12, 30.79], [-5.85, -8.96, 27.72], [-8.89, -8.95, 27.45], [-8.49, -8.93, 24.58], [-5.48, -8.95, 24.66], [-6.32, -8.98, 21.59], [-3.28, -8.98, 21.8], [-2.76, -3.15, 30.25], [-5.8, -3.15, 30.79], [-5.85, -2.9, 27.72], [-2.81, -2.89, 27.45], [-3.0, -2.82, 24.56], [-6.04, -2.91, 24.63], [-6.02, -2.77, 21.51], [-2.97, -3.07, 21.64]], "relaxed_positions_A": [[-6.08, -1.51, 7.61], [-4.56, -3.78, 7.82], [-6.08, -3.78, 9.86], [-4.56, -1.5, 9.88], [-6.08, -1.56, 12.14], [-4.56, -3.83, 12.14], [-6.09, -3.93, 14.5], [-4.56, -1.61, 14.24], [-6.08, -2.16, 16.67], [-4.56, -4.44, 16.82], [-6.07, -4.61, 19.01], [-4.6, -2.16, 18.85], [-3.04, -1.51, 7.61], [-1.52, -3.78, 7.82], [-3.04, -3.78, 9.86], [-1.52, -1.5, 9.88], [-3.04, -1.56, 12.14], [-1.52, -3.83, 12.14], [-3.05, -3.92, 14.51], [-1.51, -1.61, 14.24], [-3.04, -2.12, 16.58], [-1.52, -4.46, 16.82], [-3.03, -4.27, 18.99], [-1.47, -2.17, 18.83], [-6.08, -6.05, 7.61], [-4.56, -8.32, 7.82], [-6.08, -8.33, 9.86], [-4.56, -6.05, 9.88], [-6.08, -6.11, 12.14], [-4.56, -8.38, 12.14], [-6.08, -8.48, 14.48], [-4.56, -6.13, 14.25], [-6.08, -6.65, 16.57], [-4.52, -9.0, 16.74], [-6.07, -8.99, 18.72], [-4.53, -6.74, 18.8], [-3.04, -6.05, 7.61], [-7.6, -8.32, 7.82], [-3.04, -8.33, 9.86], [-7.61, -6.05, 9.88], [-3.04, -6.11, 12.14], [-7.6, -8.38, 12.14], [-3.04, -8.47, 14.49], [-7.6, -6.14, 14.25], [-3.04, -6.65, 16.66], [-7.65, -9.0, 16.75], [-3.06, -8.98, 19.11], [-7.63, -6.75, 18.83], [-5.78, -6.38, 30.27], [-2.74, -6.38, 30.8], [-2.79, -6.13, 27.74], [-5.83, -6.12, 27.46], [-6.03, -6.05, 24.59], [-2.98, -5.96, 24.66], [-2.94, -6.14, 21.54], [-5.98, -5.78, 21.67], [-5.78, -0.32, 30.27], [-2.74, -0.32, 30.8], [-5.83, -9.16, 27.74], [-8.87, -9.15, 27.46], [-8.66, -9.03, 24.57], [-5.61, -9.03, 24.73], [-6.34, -8.98, 21.65], [-3.34, -8.98, 21.76], [-2.74, -3.35, 30.27], [-5.79, -3.35, 30.8], [-5.83, -3.1, 27.74], [-2.79, -3.09, 27.46], [-2.98, -2.91, 24.59], [-6.01, -3.0, 24.66], [-5.96, -2.73, 21.56], [-2.92, -3.08, 21.67]], "largest_force_eV_per_A": 0.059}, "run_times": ["structure search with the learned potential PET-MAD and D3 (72 atoms): 156 s on 16 vCPUs (AMD EPYC).", "r²SCAN+rVV10 relaxation of a slab in our DFT code, 3 runs (24 to 72 atoms): 48 to 360 s each on 16 vCPUs (AMD EPYC).", "r²SCAN+rVV10 single point of a slab in our DFT code, 3 runs (24 to 72 atoms): 33 to 197 s each on 16 vCPUs (AMD EPYC)."]}